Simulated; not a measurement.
{"formula": "WF5", "space_group": "C2/c", "property": "phonon spectrum", "method": {"name": "harmonic phonons by finite displacements in r²SCAN+U+rVV10", "program": "The DFT code for the forces and phonopy 4.13 for the interpolation, with our own scripts for the force constants and sums", "known_error": "In our tests of r²SCAN on magnetic insulators, mostly with a U, the highest optical frequency at Γ, without any longitudinal shift, was typically 1% from the measured one and at worst 35% (17 crystals), and the entropy, which lacks the spins' part, up to 22% too low (4)."}, "notes": ["The force constants are from frozen waves at 8 distinct wavevectors, on a superlattice that is at least 10 Å across.", "In its magnetic state the force constants repeat in a cell 2 times the primitive one, in which modes are counted.", "The LO–TO splitting is from Born charges and ε∞ found by perturbation theory with PBEsol+U, on the crystal as relaxed in PBEsol+U, with a U of 6.2 eV on W, so the longitudinal modes and the highest frequency are less sure than the rest.", "The modes are counted in a larger cell than the crystal's primitive one, and each wave holds several of the crystal's own. So Γ, the zone's boundary and a wave that doubles the cell are here the larger cell's, and no frequency counts as the crystal's value at one of those.", "The sums over the modes are given whether or not the crystal survives to each temperature, and leave out anharmonicity, thermal expansion and the spins' part.", "An instability between the calculated wavevectors could be missed, as could a weak one to a uniform strain.", "The Debye temperature is that of a Debye spectrum with the same mean frequency, and can lie far from the usual one, which rests on the sound waves.", "Wavevectors q are in the reciprocal axes of the conventional cell.", "The values leave out spin–orbit coupling.", "The remaining notes are on the crystal's structure and ground state.", "The magnetic orders were compared without spin–orbit coupling, which is strong on W, and can change which is lowest.", "r²SCAN+U+rVV10 can choose the wrong magnetic order, or give one to a crystal that really has none.", "A U can give moments to a compound with one d electron that really has none, as it does the metal SrVO₃, and VO₂, whose ions really pair."], "caution": "Some of these results are doubtful; see the notes after them.", "structure": {"cell": {"a": 5.239, "b": 9.047, "c": 7.238, "beta": 107.24}, "sites": [["W", "4c", 0.25, 0.25, 0], ["F", "4e", 0, 0.6734, 0.25], ["F", "8f", 0.0372, 0.1548, 0.4503], ["F", "8f", 0.178, 0.4076, 0.1415]], "relaxed_in": "r²SCAN+U+rVV10 (U = 3 eV on W)", "starting_structure": "a calculated one from the Materials Project"}, "values": {"has_imaginary_modes": false, "highest_frequency_cm-1": 740, "dispersion_in_the_larger_cell_cm-1": {"(ζ, 0, 0)": {"ζ = 0": [0, 0, 0, 18, 39, 53, 57, 59, 60, 62, 70, 76, 91, 95, 100, 100, 103, 109, 119, 126, 128, 130, 130, 135, 144, 146, 146, 147, 150, 178, 181, 181, 183, 190, 203, 204, 232, 234, 245, 259, 259, 263, 265, 266, 299, 306, 307, 310, 315, 320, 393, 394, 445, 458, 470, 471, 476, 510, 580, 588, 642, 648, 651, 666, 668, 689, 716, 721, 728, 730, 731, 731], "ζ = 1/4*": [8, 23, 38, 43, 48, 53, 53, 56, 63, 65, 69, 72, 84, 91, 95, 97, 105, 113, 114, 115, 124, 126, 131, 135, 145, 146, 150, 156, 158, 160, 162, 187, 195, 195, 216, 217, 227, 227, 246, 249, 252, 260, 265, 267, 301, 306, 309, 315, 321, 324, 381, 381, 442, 456, 469, 471, 498, 524, 571, 574, 650, 653, 655, 679, 679, 692, 705, 714, 730, 730, 731, 731], "ζ = 1/2": [38, 38, 42, 42, 48, 48, 58, 58, 64, 64, 78, 78, 92, 92, 93, 93, 110, 110, 113, 113, 119, 119, 121, 121, 136, 136, 149, 149, 165, 165, 175, 175, 218, 218, 221, 221, 224, 224, 227, 227, 260, 260, 264, 264, 306, 306, 307, 307, 351, 351, 353, 353, 447, 447, 468, 468, 543, 543, 549, 549, 655, 655, 674, 674, 695, 695, 703, 703, 730, 730, 732, 732]}, "(0, ζ, 0)": {"ζ = 0": [0, 0, 0, 18, 39, 53, 57, 60, 60, 61, 70, 76, 91, 95, 100, 100, 103, 109, 119, 126, 128, 128, 130, 135, 144, 146, 146, 150, 154, 178, 178, 181, 181, 190, 197, 204, 232, 234, 245, 250, 259, 263, 266, 268, 299, 306, 307, 310, 315, 320, 393, 399, 445, 458, 470, 470, 471, 476, 580, 588, 628, 651, 663, 666, 668, 672, 721, 728, 730, 731, 731, 734], "ζ = 1/4*": [5, 13, 16, 23, 35, 53, 55, 56, 61, 63, 68, 74, 94, 96, 99, 102, 102, 112, 117, 120, 124, 125, 136, 138, 143, 145, 147, 149, 159, 175, 180, 181, 181, 188, 198, 203, 232, 233, 246, 249, 260, 263, 265, 266, 300, 306, 308, 311, 315, 319, 393, 397, 450, 460, 469, 470, 470, 472, 581, 586, 632, 649, 663, 666, 669, 672, 722, 729, 730, 730, 731, 732], "ζ = 1/2": [11, 11, 25, 25, 42, 42, 54, 54, 64, 64, 69, 69, 97, 97, 99, 99, 111, 111, 115, 115, 123, 123, 140, 140, 141, 141, 148, 148, 168, 168, 180, 180, 185, 185, 200, 200, 232, 232, 247, 247, 263, 263, 264, 264, 303, 303, 310, 310, 317, 317, 394, 394, 462, 462, 464, 464, 470, 470, 583, 583, 641, 641, 664, 664, 671, 671, 725, 725, 729, 729, 732, 732]}, "(0, 0, ζ)": {"ζ = 0": [0, 0, 0, 18, 39, 53, 57, 59, 60, 62, 70, 76, 91, 95, 100, 100, 103, 109, 119, 126, 128, 130, 130, 135, 144, 146, 146, 147, 150, 178, 181, 181, 190, 196, 204, 204, 232, 234, 245, 256, 259, 263, 265, 266, 299, 306, 307, 310, 315, 320, 393, 394, 445, 458, 470, 471, 476, 554, 580, 588, 631, 648, 651, 666, 668, 689, 703, 721, 728, 730, 731, 731], "ζ = 1/4*": [9, 19, 43, 43, 43, 52, 53, 58, 60, 72, 73, 73, 91, 94, 94, 96, 110, 111, 121, 123, 128, 129, 134, 134, 138, 143, 144, 147, 156, 163, 167, 186, 193, 204, 215, 218, 228, 228, 248, 255, 257, 258, 258, 265, 301, 308, 309, 317, 321, 326, 379, 383, 448, 461, 467, 471, 500, 558, 574, 582, 633, 646, 658, 668, 671, 691, 701, 711, 730, 730, 731, 731], "ζ = 1/2": [26, 26, 35, 35, 48, 48, 61, 61, 78, 78, 84, 84, 90, 90, 100, 100, 110, 110, 117, 117, 129, 129, 129, 129, 142, 142, 143, 143, 148, 148, 175, 175, 215, 215, 216, 216, 235, 235, 240, 240, 253, 253, 261, 261, 306, 306, 314, 314, 348, 348, 355, 355, 457, 457, 466, 466, 547, 547, 569, 569, 640, 640, 666, 666, 690, 690, 696, 696, 731, 731, 731, 731]}}, "density_of_states": {"bin_width_cm-1": 40, "percent_of_modes": [4, 12, 11, 13, 6, 7, 8, 7, 2, 2, 2, 3, 3, 1, 2, 0, 7, 4, 6]}, "mean_frequency_cm-1": 292, "mean_frequency_by_element_cm-1": {"W": 177, "F": 315}, "debye_temperature_of_the_mean_frequency_K": 559, "widest_gap_cm-1": 40, "branch_groups": [{"branches": 44, "range_cm-1": [0, 271], "kinetic_energy_percent": {"F": 77, "W": 23}}, {"branches": 16, "range_cm-1": [299, 588], "kinetic_energy_percent": {"F": 96}}, {"branches": 12, "range_cm-1": [628, 740], "kinetic_energy_percent": {"F": 89, "W": 11}}], "zero_point_energy_meV_per_atom": 54.2, "vibrational_free_energy_meV_per_atom": {"50 K": 53, "100 K": 50, "200 K": 33, "298 K": 9, "600 K": -105, "1000 K": -313}, "vibrational_entropy_J_per_K_mol_atoms": {"50 K": 4.2, "100 K": 10.4, "200 K": 20.4, "298 K": 28.0, "600 K": 43.4, "1000 K": 55.7}, "isochoric_heat_capacity_J_per_K_mol_atoms": {"50 K": 6.3, "100 K": 11.6, "200 K": 17.4, "298 K": 20.3, "600 K": 23.5, "1000 K": 24.4}, "isochoric_specific_heat_at_298_K_J_per_g_K": 0.437, "mean_on_site_force_constant_N_per_m": {"W": 777, "F": 166}, "rms_displacement_along_one_axis_at_298_K_Å": null, "rms_displacement_along_one_axis_at_0_K_Å": null, "rms_displacement_by_axis_at_298_K_Å": null}, "ground_state": {"method": "r²SCAN+U+rVV10", "program": "dft", "energy_above_hull_meV_per_atom": 66, "magnetic_order": "ferromagnetic", "kind_of_order_is_decided_in_this_method": false}, "notes_on_the_results": {"notes": ["No mode is imaginary at the wavevectors that were calculated. Between them the interpolation dips to 11i cm⁻¹ in a few modes, which is probably its own error. Calculated directly at q = (1/8, 0, 1/8), where it gave 11i, the lowest mode is 10 cm⁻¹.", "At Γ the optical modes are at 18, 39, 53, 57, 59, 60, 61, 70, 76, 91, 95, 100, 100, 103, 109, 119, 126, 128, 128, 130, 135, 144, 146, 146, 147, 150, 154, 178, 181, 181, 190, 197, 204, 232, 234, 245, 250, 259, 263, 265, 266, 299, 306, 307, 310, 315, 320, 393, 393, 445, 458, 470, 470, 471, 476, 580, 588, 628, 648, 651, 663, 666, 668, 689, 721, 728, 730, 731 and 731 cm⁻¹. That is without the field of a longitudinal wave, with which the highest is 740 cm⁻¹.", "On the zone's boundary, where a wave doubles the cell, the lowest mode at each point is 11 cm⁻¹ at q = (0, 1/2, 0), 23 cm⁻¹ at q = (1/2, 1/2, −1/2), 26 cm⁻¹ at q = (0, 0, 1/2), 29 cm⁻¹ at q = (1/2, 1/2, 0), 31 cm⁻¹ at q = (1/2, 0, −1/2), 38 cm⁻¹ at q = (0, 1/2, 1/2) and 38 cm⁻¹ at q = (1/2, 0, 0). The softest has 67% of its kinetic energy on W and 33% on F.", "The displacements are unsettled and may be far off, and the sums at 50 to 200 K are less sure than the rest, since they rest on the longest waves, which the interpolation makes too soft.", "The forces are those of its calculated ferromagnetic order at 0 K.", "The dispersion's lines are in the reciprocal axes of the conventional cell, and run from Γ up to the wave that doubles the cell in which modes are counted, so each point also has the modes that are folded onto it. A point with * is interpolated, which is least sure for the lowest branches, and can make a real mode imaginary. At ζ = 0 the longitudinal modes have their shift for that direction. Here the interpolation may well make the lowest modes too soft.", "The remaining notes are on the crystal's structure and ground state.", "The crystal's relaxation began in space group P2_1/c with 24 atoms in the primitive cell, and ended within 0.03 Å of the higher symmetry of space group C2/c.", "Another structure of this formula, one built by analogy with a form of MoF₅, in space group C2/m, lies 62 meV per atom below the crystal.", "The magnetic order is undecided, since the lowest states are too close to rank with confidence.", "The gap in r²SCAN+U+rVV10 may be too narrow, but a U on Mo or W can also open a gap in a crystal that is really a metal."]}, "run_times": {"this_property": ["r²SCAN+U+rVV10 single point, 175 runs (spin-polarised): from 30 s (24 atoms, 96 k-points) to 17 min (192 atoms, 12 k-points) on 16 vCPUs, summing to 7.3 h.", "r²SCAN+U+rVV10 single point, 7 runs (192 atoms, 12 k-points, spin-polarised): 3.3 to 9.9 min each on 32 vCPUs, summing to 44 min.", "PBEsol+U single point, 5 runs (spin-polarised): from 7 s (24 atoms, 12 k-points, light settings) to 56 s (24 atoms, 36 k-points) on 4 vCPUs, summing to 1.8 min.", "PBEsol+U search for the lowest filling of the orbitals, 2 runs (24 atoms, spin-polarised, light settings): 6 s (6 k-points) and 7.8 min (12 k-points) on 4 vCPUs.", "PBEsol+U relaxation, 3 runs (24 atoms, spin-polarised): from 12 s (24 k-points, 2 steps) to 38 s (36 k-points, 17 steps) on 16 vCPUs (Intel Xeon), summing to 67 s.", "PBEsol+U single point with band energies, 3 runs (12 atoms, 192 k-points, spin-polarised): from 10 s (bands at 46 k-points) to 18 s (bands at 10 k-points) on 16 vCPUs, summing to 42 s.", "PBEsol+U DFPT permittivity and Born charges with their ground state (12 atoms, 100 k-points, further k-points of its own for the field's response, spin-polarised): 56 s on 16 vCPUs (Intel Xeon).", "phonopy, phonon spectrum and thermal properties from given force constants (24 atoms): 7 s on 4 vCPUs (AMD EPYC).", "phonopy, phonon density of states from given force constants (24 atoms): 3 s on 4 vCPUs (AMD EPYC).", "phonopy, phonon dispersion from given force constants (24 atoms): 2 s on 4 vCPUs (AMD EPYC).", "Together these used 143 vCPU-hours."]}}